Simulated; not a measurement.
{"formula": "V2Te2O9", "space_group": "P2_1/c", "property": "point defect", "of": {"defect": "Fe on Te's site", "site": ["Te", "4e", 0.4565, 0.2207, 0.5623]}, "method": {"name": "r²SCAN supercell at one k-point, searched from several starting structures in PBEsol, corrected for its size, and set against HSE06's band edges", "program": "VASP 6.6.1, with our DFT code for the band edges and the permittivity, and pydefect 0.10.1 for the correction", "known_error": "Twenty-nine levels of Ti to Cu, nearly all in tetrahedral semiconductors, were 0.2 eV from measured ones on average, but both in gaps of over 3.5 eV were 0.8 too high; formation energies were 0.5 eV off for Schottky and Frenkel pairs, nearly all in halides, and a like calculation of neutral oxygen vacancies was 0.8 eV off."}, "notes": ["Where Fe has a partly filled d or f shell, its levels are less sure, since r²SCAN misplaces such a shell.", "Only the nearest neighbours are listed, so longer bonds may be left out.", "The remaining notes are on the crystal's structure and ground state.", "In our tests on thirteen oxides of pentavalent V, the gap in r²SCAN was from 13% narrower than the measured one to 30% wider, and more often wider."], "caution": "Some of these results are doubtful; see the notes after them.", "values": {"stable_charges": null, "transition_levels": null, "formation_energy_with_fermi_level_at_valence_band_top_eV": null, "formation_energy_with_fermi_level_in_mid_gap_eV": null}, "structure": {"cell": {"a": 7.23, "b": 9.583, "c": 10.112, "beta": 93.96}, "sites": [["V", "4e", -0.0012, 0.249, 0.0397], ["V", "4e", 0.2915, 0.537, 0.2645], ["Te", "4e", 0.1377, 0.0205, 0.2881], ["Te", "4e", 0.4565, 0.2207, 0.5623], ["O", "4e", 0.0727, 0.6378, 0.57], ["O", "4e", 0.0611, 0.6394, 0.3058], ["O", "4e", 0.0951, 0.0601, 0.6739], ["O", "4e", 0.1695, 0.1512, 0.4292], ["O", "4e", 0.1906, 0.6417, 0.9498], ["O", "4e", 0.2435, 0.1963, 0.125], ["O", "4e", 0.3472, 0.0422, 0.8983], ["O", "4e", 0.4081, 0.7024, 0.2802], ["O", "4e", 0.4452, 0.0418, 0.6433]], "relaxed_in": "r²SCAN", "starting_structure": "a measured one from the Crystallography Open Database"}, "ground_state": {"method": "r²SCAN", "program": "our DFT code", "energy_above_hull_meV_per_atom": 0, "magnetic_order": "none"}, "notes_on_the_results": {"notes": ["Charges from +4 to −4 were calculated, in a supercell of 104 atoms whose images lie 12.0 Å apart. There, at one mean-value k-point, away from Γ, VASP relaxed 49 defect structures with PBEsol, and then, with r²SCAN, the best at each charge that the defect held. A relaxation stops, often at its first step in the second functional, once it is predicted to gain under 4 meV more in the first or 8 meV in the second, and that gain is counted. One that runs out of steps may have up to 50 meV left. The size correction (after Kumagai and Oba) uses a static permittivity of 14 to 22 by axis. Of two sites it is on the one that is lowest at a charge of −2, by 0.60 eV in PBEsol. Its other charges were started only there, and on another site its levels may differ.", "The band edges are HSE06's, by our DFT code, 3.2 eV apart. Aligned by the mean electrostatic potential, HSE06's valence-band top lies 0.51 eV below r²SCAN's, and its conduction-band bottom 0.56 eV above r²SCAN's, whose gap is 2.16 eV with the supercell's settings. These values leave out spin–orbit coupling, which hardly changes the ground state's gap. Unless it is said below, a deep level stays put while those edges move, so its depth changes by that edge's shift.", "The defect's levels aren't settled, since at a charge of −2 a run didn't finish or didn't settle.", "The study goes on without counting those runs of the defect, so none of the numbers below is settled. That leaves no calculated state at a charge of −2, though one there may be stable. It may lie far lower, so any formation energy below may be far too high, and any charge beyond those that were calculated is a guess. As the Fermi level rises through the gap, the defect's charge goes from +3 to 0, then −1, then −3. (+3/0) lies 0.83 eV above the valence-band top and 2.40 eV below the conduction-band bottom. It takes more than one electron at once (negative U), and there the charge +2 lies 0.14 eV higher and +1 lies 0.21 eV higher. (0/−1) lies 0.93 eV above the valence-band top and 2.31 eV below the conduction-band bottom. (−1/−3) isn't settled: at a charge of −2, a state that holds its hole may be missing. Whatever that state's energy, the charges −1 and −3 cross 2.61 eV above the valence-band top and 0.62 eV below the conduction-band bottom. The charge of −1 may not be stable at all, since the state at a charge of −2 may lie lower.", "At a charge of −3, with five unpaired electrons and 65% of the atoms' spin on one Fe, it has 5 O at 1.90 to 2.31 Å, where Te had 4 O at 1.88 to 2.49 Å, and lies 0.3 Å off the site. At a charge of −1, with five unpaired electrons and 83% of the atoms' spin on one Fe, it has 3 O at 1.81 to 1.89 Å, where Te had 3 O at 1.88 to 1.95 Å, and lies 0.4 Å off the site. At a charge of 0, with four unpaired electrons and 84% of the atoms' spin on one Fe, it has 4 O at 1.72 to 1.99 Å, where Te had 3 O at 1.88 to 1.95 Å, and lies 0.5 Å off the site. At a charge of +3, with three unpaired electrons and 79% of the atoms' spin on one Fe, it has 5 O at 1.59 to 2.04 Å, where Te had 3 O at 1.88 to 1.95 Å, and lies 0.7 Å off the site, and 2 O atoms have moved 2.3 to 2.4 Å off their sites, and two O have formed a bond of 1.46 Å.", "Formation energy, not settled: 2.50 eV with the Fermi level in mid-gap (0.69 eV at the valence-band top and −0.37 eV at the conduction-band bottom), under the conditions of growth that favour the defect most, with chemical potentials, counted from the elements at 0 K, of −2.75 eV for Fe and −0.98 eV for Te, in equilibrium with O₂ gas at 1000 K and 1 bar, solid TeO₂ from our own calculations and solid Fe₂V₄O₁₃ from the Materials Project. Where the energy is below zero, the defect would form until it had moved the Fermi level.", "At a charge of +3 the defect can capture an electron from the conduction-band bottom, which frees 2.26 eV. Its luminescence isn't settled, since its levels aren't, so these numbers are only for information. The atoms then rearrange, by 25.9 amu^½ Å in mass-weighted distance, and give 1.02 eV to phonons, so the emission peaks at 1.24 eV. Of that relaxation, 0.14 eV is the correction for the cell's size, mostly for the ions' polarisation beyond it. The motion and its forces are only those within the cell. An atom moves by 1.5 Å or more, so that distance is too long if a like site lies nearer. By the forces that set off that motion, the phonons' mean energy is 37 meV, and so the Huang–Rhys factor is 28. That makes the band 0.46 eV wide at half its height in the cold, and 0.58 eV at 300 K. The two states' parabolas cross 0.37 eV up, which is the classical barrier to capture without light. Any error in HSE06's gap passes into these energies. This capture is at the level (+3/+2), 0.97 eV above the valence-band top and 2.26 eV below the conduction-band bottom. That isn't among the levels above, since the state at a charge of +2 misses being stable by 0.14 eV where it comes nearest. In that state, with two unpaired electrons and 79% of the atoms' spin on one Fe, it has 5 O at 1.74 to 2.05 Å, where Te had 3 O at 1.88 to 1.95 Å, and lies 0.6 Å off the site."]}, "run_times": {"this_property": ["Our DFT code, r²SCAN single point (52 atoms, 16 k-points): 13 s on 16 vCPUs (AMD EPYC).", "Our DFT code, HSE06 single point with band energies (52 atoms, 16 k-points, bands at 3 k-points): 6.9 min on 32 vCPUs (AMD EPYC).", "Our DFT code, r²SCAN single point with band energies (52 atoms, 36 k-points, bands at 4 k-points): 22 s on 16 vCPUs (AMD EPYC).", "Our DFT code, r²SCAN DFPT Γ-point phonons, permittivity and Born charges with their ground state (52 atoms, 24 k-points, further k-points of its own for the field's response): 5.8 min on 16 vCPUs (AMD EPYC).", "pydefect, finite-size charge corrections, 53 runs: 1 to 4 s each on 4 vCPUs, summing to 2.1 min.", "Its runs, timed or not, include those on the perfect crystal, and any on an element, but not those behind its hull of competing phases."]}}